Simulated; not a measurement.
{"formula": "Rh5Pt6In", "space_group": "Cmmm", "property": "a calculation that gave no result", "of": {"calculation": "the spins' linear response", "settings": {"transition": "Curie", "functional": "r2SCAN"}}, "method": {"name": "the spins' linear response, for the crystal as relaxed in r²SCAN", "program": "dft"}, "notes": ["The remaining notes are on the crystal's structure and ground state.", "The magnetic orders were compared without spin–orbit coupling, which is strong on Rh, and can change which is lowest.", "r²SCAN can give a metal moments that are too large, or that the real one lacks, and can choose the wrong order."], "caution": "The crystal's structure or ground state is in some doubt; see the notes after the results.", "structure": {"cell": {"a": 3.901, "b": 11.698, "c": 7.909}, "sites": [["Rh", "2a", 0, 0, 0], ["Rh", "4i", 0, 0.3334, 0], ["Rh", "4j", 0, 0.3301, 0.5], ["Pt", "4l", 0, 0.5, 0.2413], ["Pt", "8n", 0, 0.1684, 0.2472], ["In", "2d", 0, 0, 0.5]], "relaxed_in": "r²SCAN", "starting_structure": "a calculated one from the Alexandria database"}, "ground_state": {"method": "r²SCAN", "program": "dft", "energy_above_hull_meV_per_atom": 44, "magnetic_order": "ferromagnetic", "kind_of_order_is_decided_in_this_method": false}, "notes_on_the_results": {"notes": ["The calculation in r²SCAN gave no ordering temperature. The response didn't end in the time that it was given, so there are no values.", "The remaining notes are on the crystal's structure and ground state.", "The magnetic order is undecided, since the lowest states are too close to rank with confidence."]}, "run_times": {"this_calculation": ["r²SCAN single point (12 atoms, 96 k-points, spin-polarised, light settings): 36 s on 4 vCPUs (Intel Xeon).", "r²SCAN single point with exchange couplings, unfinished (12 atoms, 756 k-points, spin-polarised): 5.0 h on 16 vCPUs (Intel Xeon).", "Together these used 80 vCPU-hours."]}}